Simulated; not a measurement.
{"material": "Sc3Ni4Si4", "space_group": "Immm (71)", "method": "Plane-wave PAW DFT in our DFT code, on a perfect, fully ordered crystal, which may really be disordered, or stable only at another pressure or temperature. The main method, r²SCAN, relaxed it at 0 K within its space group, and searched its primitive cell for a lower electronic or magnetic state. Its Fermi surface is in r²SCAN, PBEsol, LAK (the meta-GGA of Lebeda, Aschebrock and Kümmel) and HSE06, all from that structure and any moments, with no further search. Spin–orbit coupling is left out unless it's named. The interpolated bands were cut into sheets at a row of energies, for a thermal mean at 295 K, and Chambers's formula was summed over the electrons' semiclassical orbits on them, without magnetic breakdown. Except in any section on phonons, the scattering isn't calculated. Every state is assumed to have either the same mean free path λ or the same relaxation time, whose size then cancels from the weak-field Hall coefficient. In r²SCAN, PBEsol and LAK the sheets are the program's coarser ones, since the run with the usual ones failed. The Hall tensors for assumed scattering in r²SCAN, PBEsol and LAK, at 295 K, and any bands' parts of them, come instead from further runs, in which our own code summed the weak-field limit of Chambers's formula over the sheets' triangles, with no orbits. Those sheets were cut at the usual accuracy.", "definitions": "The Hall tensor R is that of E = (R B) × J, and is negative for electrons. Its mean is a third of its trace. The Hall density is 1/|eR|, from that mean, and counts the carriers only for a single round pocket. ρλ is the resistivity times an equal path, and its mean is that of the mean conductivity. The Hall mobility is the size of the mean R over the mean resistivity, so in an anisotropic metal it mixes directions. It's left out where the anisotropy is extreme, or puts it above the mobility for every choice of axes. The ballistic conductance is per area of the named plane. x lies along a, y in the plane of a and b, and z at right angles to both.", "tests": "Our tests, as shares of a Hall tensor's largest component (or of 0.5e-10 m³/C, if that is more), for assumed scattering: in the main method, finer meshes and sheets moved about 4,000 metals' tensors at 0 K by a median 0.3%, about one in 100 by over 10%, and the worst by 56%. Our own sum over the triangles stands in for the orbits where the usual sheets failed, where ρλ differs over tenfold between directions, or where the tensors at 0 and 295 K lie very far apart. In PBEsol, VASP with BoltzTraP2 repeated 131 cells of up to 8 atoms within a median 2.5% for equal paths and 5% for equal times, though a tenth were over about 20% off, and the worst 73%. The finer settings moved the mean transverse magnetoresistance at 100 T nm by a median 0.3% of itself and up to 20%, where it's over 0.001%. HSE06's k-mesh is twice as coarse as the others', and neither it nor the phonons' meshes were tested.", "lab_check": "Our Hall coefficients missed their lab check, which was fixed beforehand for equal paths. In 15 nonmagnetic compounds at room temperature, two of them silicides and none an aluminide, the main method's differed from the measured ones by a median 59%, with one sign wrong, and 5 of 14 elements' signs were wrong too. For equal times the compounds' differed by 57%, with no sign wrong. With the phonons' own scattering they differed by 39%, with no sign wrong, in the 14 that gave a value. Most of the measurements are of films or were read off figures, and three doubtful ones were left out. Other studies of three of our worst misses, which we looked for only afterwards, differ from those used by up to tenfold and lie nearer to ours, so these figures may overstate our errors up to twofold.", "doubts": ["Some of these results are doubtful; see the notes after them."], "with_the_phonons'_scattering": "Its phonons weren't calculated, so its stability is unchecked too.", "Hall_coefficient_at_295_K_for_assumed_scattering_1e-10_m3_C": {"r²SCAN": {"equal_mean_free_paths": {"field along a": 5.54, "field along b": 3.98, "field along c": -2.28, "mean": 2.41}, "equal_relaxation_times": {"field along a": 6.54, "field along b": 4.09, "field along c": 1.27, "mean": 3.96}}, "PBEsol": {"equal_mean_free_paths": {"field along a": 4.8, "field along b": 3.3, "field along c": -2.2, "mean": 1.97}, "equal_relaxation_times": {"field along a": 5.8, "field along b": 3.74, "field along c": 0.171, "mean": 3.24}}, "LAK": {"equal_mean_free_paths": {"field along a": 6.08, "field along b": 4.29, "field along c": -2.46, "mean": 2.64}, "equal_relaxation_times": {"field along a": 7.63, "field along b": 4.33, "field along c": 1.68, "mean": 4.55}}, "HSE06": {"equal_mean_free_paths": {"field along a": 4.84, "field along b": 4.1, "field along c": -0.159, "mean": 2.93}, "equal_relaxation_times": {"field along a": 7.04, "field along b": 2.96, "field along c": 3.63, "mean": 4.54}}}, "its_mean_for_equal_paths": {"sign": "All 4 methods with a value have it positive, though they share that assumption.", "range_across_methods_1e-10_m3_C": 0.96, "as_percent_of_their_mean_size": 39.0}, "from_that_mean": {"r²SCAN": {"sign": "as of holes", "Hall_density_1e22_per_cm3": 2.59, "Hall_density_per_atom": 0.364, "Hall_mobility_for_each_nm_of_path_cm2_V_s": 1.11}, "PBEsol": {"sign": "as of holes", "Hall_density_1e22_per_cm3": 3.17, "Hall_density_per_atom": 0.447, "Hall_mobility_for_each_nm_of_path_cm2_V_s": 0.961}, "LAK": {"sign": "as of holes", "Hall_density_1e22_per_cm3": 2.37, "Hall_density_per_atom": 0.334, "Hall_mobility_for_each_nm_of_path_cm2_V_s": 1.15}, "HSE06": {"sign": "as of holes", "Hall_density_1e22_per_cm3": 2.13, "Hall_density_per_atom": 0.3, "Hall_mobility_for_each_nm_of_path_cm2_V_s": 1.08}}, "by_band_in_r²SCAN_for_equal_paths": {"about": "The bands near the Fermi level, upwards in energy, but for those with next to no part. Two that a screw axis sticks together on a face of the zone count as one.", "bands": [{"percent_of_the_conductivity": 0.1, "part_of_the_mean_Hall_coefficient_1e-10_m3_C": 0.034}, {"percent_of_the_conductivity": 28.4, "part_of_the_mean_Hall_coefficient_1e-10_m3_C": 6.41}, {"percent_of_the_conductivity": 64.3, "part_of_the_mean_Hall_coefficient_1e-10_m3_C": -2.14}, {"percent_of_the_conductivity": 7.3, "part_of_the_mean_Hall_coefficient_1e-10_m3_C": -1.89}]}, "magnetoresistance": {"about": "The rise of the resistivity in a field, in % and to no finer than 0.001, for equal paths. It depends only on the field times the path. A mean is over fields and currents along x, y and z. These values have no lab check.", "transverse_mean": {"r²SCAN": {"100 T nm": 2.4, "1000 T nm": 54.0}, "PBEsol": {"100 T nm": 2.4, "1000 T nm": 53.0}, "LAK": {"100 T nm": 2.5, "1000 T nm": 54.0}, "HSE06": {"100 T nm": 2.6, "1000 T nm": 58.0}}, "longitudinal_mean": {"r²SCAN": {"100 T nm": 1.3, "1000 T nm": 22.0}, "PBEsol": {"100 T nm": 1.2, "1000 T nm": 21.0}, "LAK": {"100 T nm": 1.3, "1000 T nm": 23.0}, "HSE06": {"100 T nm": 1.4, "1000 T nm": 24.0}}, "in_r²SCAN_at_100_T_nm": {"field along x": {"current along x": 0.83, "current along y": 2.1, "current along z": 2.7}, "field along y": {"current along x": 2.0, "current along y": 1.4, "current along z": 2.0}, "field along z": {"current along x": 1.8, "current along y": 3.8, "current along z": 1.6}}}, "Fermi_surface": {"r²SCAN": {"rho_lambda_1e-16_ohm_m2": {"along a": 16.6, "along b": 32.7, "along c": 21.4, "mean": 21.8}, "mean_speed_1e5_m_s": 3.48, "ballistic_conductance_1e15_S_m2": {"(001)": 0.34, "(100)": 0.41, "(010)": 0.266, "(110)": 0.381, "(101)": 0.403, "(011)": 0.29, "(111)": 0.377}}, "PBEsol": {"rho_lambda_1e-16_ohm_m2": {"along a": 15.4, "along b": 31.0, "along c": 20.3, "mean": 20.5}, "mean_speed_1e5_m_s": 3.24, "ballistic_conductance_1e15_S_m2": {"(001)": 0.36, "(100)": 0.441, "(010)": 0.28, "(110)": 0.408, "(101)": 0.433, "(011)": 0.307, "(111)": 0.403}}, "LAK": {"rho_lambda_1e-16_ohm_m2": {"along a": 16.9, "along b": 35.1, "along c": 23.3, "mean": 23.0}, "mean_speed_1e5_m_s": 3.6, "ballistic_conductance_1e15_S_m2": {"(001)": 0.317, "(100)": 0.399, "(010)": 0.252, "(110)": 0.368, "(101)": 0.391, "(011)": 0.272, "(111)": 0.363}}, "HSE06": {"rho_lambda_1e-16_ohm_m2": {"along a": 19.4, "along b": 39.6, "along c": 29.9, "mean": 27.2}, "mean_speed_1e5_m_s": 4.68, "ballistic_conductance_1e15_S_m2": {"(001)": 0.259, "(100)": 0.343, "(010)": 0.221, "(110)": 0.319, "(101)": 0.335, "(011)": 0.23, "(111)": 0.313}}}, "at_0_K": {"Hall_coefficient_1e-10_m3_C": {"r²SCAN": {"equal_mean_free_paths": {"field along a": 7.78, "field along b": 4.64, "field along c": -1.5, "mean": 3.64}, "equal_relaxation_times": {"field along a": 7.98, "field along b": 4.36, "field along c": 1.3, "mean": 4.55}}}, "largest_change_of_a_component_with_finer_meshes_and_sheets_in_r²SCAN": {"equal_mean_free_paths": {"1e-10_m3_C": 0.016, "percent_of_the_largest_component": 0.2}, "equal_relaxation_times": {"1e-10_m3_C": 0.019, "percent_of_the_largest_component": 0.2}}}, "copper_calculated_likewise": {"Hall_coefficient_at_295_K_1e-10_m3_C": {"with_the_phonons'_scattering": {"r²SCAN": -0.399, "PBEsol": -0.389, "RPBE": -0.477}, "equal_mean_free_paths": {"r²SCAN": -0.357, "PBEsol": -0.358, "LAK": -0.35, "HSE06": -0.375}, "equal_relaxation_times": {"r²SCAN": -0.452, "PBEsol": -0.453, "LAK": -0.444, "HSE06": -0.472}}, "transverse_magnetoresistance_at_100_T_nm_percent": {"r²SCAN": 0.027, "PBEsol": 0.027, "LAK": 0.027, "HSE06": 0.028}}, "structure_in_r²SCAN": {"conventional_cell": {"lengths_A": [3.8322, 6.4339, 12.5768], "angles_deg": [90.0, 90.0, 90.0]}, "primitive_vectors_A": [[-1.9161, 3.2169, 6.2884], [1.9161, -3.2169, 6.2884], [1.9161, 3.2169, -6.2884]], "fractional_sites": [["Sc", 0.0, 0.0, 0.0], ["Sc", 0.3739, 0.8739, 0.5], ["Sc", 0.6261, 0.1261, 0.5], ["Ni", 0.6266, 0.323, 0.3037], ["Ni", 0.0193, 0.323, 0.6963], ["Ni", 0.9807, 0.677, 0.3037], ["Ni", 0.3734, 0.677, 0.6963], ["Si", 0.6894, 0.5, 0.1894], ["Si", 0.3106, 0.5, 0.8106], ["Si", 0.2199, 0.2199, 0.0], ["Si", 0.7801, 0.7801, 0.0]]}, "notes_on_the_results": {"doubts": ["In HSE06 the program warned of a possible lower state, with a gap or unpaired spins, though true metals can get that warning too. None was searched for.", "For a field along at least one axis, the Hall coefficient's sign depends on the scattering.", "In r²SCAN its bands' parts of the mean Hall coefficient for equal paths nearly cancel, so unequal scattering could change even its sign."]}, "run_times": ["relaxation of the crystal in our DFT code, with no result as it ran out of memory: 1,037 s on 32 vCPUs (Intel Xeon).", "relaxation of the crystal in our DFT code, with no result as it ran out of memory: 806 s on 60 vCPUs (AMD EPYC).", "r²SCAN relaxation of the crystal, with a search for lower electronic states, in our DFT code (11 atoms): 234 s on 32 vCPUs (AMD EPYC).", "r²SCAN Fermi sheets at 295 K, with their orbits in a magnetic field, in our DFT code, in which at least one calculation stopped for want of memory: 330 s on 16 vCPUs (Intel Xeon).", "r²SCAN Fermi sheets at 295 K, with their orbits in a magnetic field, in our DFT code (11 atoms): 74 s on 16 vCPUs (AMD EPYC).", "r²SCAN Fermi sheets at 0 K, with their orbits in a magnetic field, in our DFT code, 2 runs (11 atoms): 89 to 343 s each on 16 vCPUs (AMD EPYC, Intel Xeon).", "PBEsol Fermi sheets at 295 K, with their orbits in a magnetic field, in our DFT code, in which at least one calculation stopped for want of memory: 201 s on 16 vCPUs (Intel Xeon).", "PBEsol Fermi sheets at 295 K, with their orbits in a magnetic field, in our DFT code (11 atoms): 147 s on 16 vCPUs (Intel Xeon).", "LAK Fermi sheets at 295 K, with their orbits in a magnetic field, in our DFT code, in which at least one calculation stopped for want of memory: 237 s on 16 vCPUs (AMD EPYC).", "LAK Fermi sheets at 295 K, with their orbits in a magnetic field, in our DFT code (11 atoms): 120 s on 16 vCPUs (Intel Xeon).", "HSE06 Fermi sheets at 295 K, with their orbits in a magnetic field, in our DFT code (11 atoms): 721 s on 16 vCPUs (Intel Xeon).", "r²SCAN Fermi sheets at 295 K, for the sum over their triangles, in our DFT code (11 atoms): 752 s on 16 vCPUs (Intel Xeon).", "PBEsol Fermi sheets at 295 K, for the sum over their triangles, in our DFT code, 2 runs (11 atoms): 58 to 239 s each on 16 vCPUs (AMD EPYC).", "LAK Fermi sheets at 295 K, for the sum over their triangles, in our DFT code, 2 runs (11 atoms): 153 to 682 s each on 16 vCPUs (Intel Xeon)."]}